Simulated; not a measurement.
{"fragment": "CH3CH2CHC", "formula": "C4H6", "face": "HfSi(210)", "about": "Part of a network of reactions for the thermal atomic layer deposition of HfSi on itself. The slab was cut from the crystal at rev-vdW-DF2's lattice (a = 6.878, b = 3.778, c = 5.234 Å), and is 6.0 Å thick, with its lowest 42% of atoms held and Si outermost. In rev-vdW-DF2 it had the lowest surface energy of 39 endings of 9 low-index faces that aren't polar, each in its smallest cell, at chemical potentials midway between those of the film's equilibria with its two neighbouring solids. In rev-vdW-DF2's tests of this slab with Cl, CO and an adatom, a finer k-mesh than the energies' moved an energy of adsorption by up to 0.004 eV (0.2%), a wider cell (where the site was the same) by 0.009 eV (0.5%), and more held layers by 0.07 eV (4.1%), where the percentages are of those energies' mean size.", "method": "Plane-wave PAW DFT. rev-vdW-DF2 made the structures and vibrations, from starts that learned potentials proposed, and r²SCAN+rVV10, optB88-vdW and RPBE are single points on those structures. optB88-vdW is close kin to rev-vdW-DF2, so their agreement shows little, and RPBE has no dispersion, so it binds large fragments too weakly. A star marks what is adsorbed. Each fragment is alone in its cell on a clean face, where a film that grows is crowded and rough. Energies are electronic, with no zero-point energy unless they say so. The slab is Hf24Si24, with its lowest 20 atoms held, in a cell of 1.07 nm² by 25 Å, with a dipole correction. Its k-mesh is 2×2 shifted for structures and 3×3 for energies, which are extrapolated from a Gaussian smearing of 0.2 eV. Each energy had a search for lower electronic states. rev-vdW-DF2's also tested for a magnet, and the other methods have spin only where it found one. Free molecules and solids were relaxed in rev-vdW-DF2 too, in cells and meshes of their own, and each method has one cutoff for them and the slab. Atoms count as bonded within 1.22 times the sum of their covalent radii plus 0.1 Å, and hollows of different stacking aren't told apart. Wavenumbers are with the slab held still, so by the reduced mass the stretch of a bond to one of its atoms is too low, by up to about half where that atom is much the lighter.", "search": "The learned potential PET-MAD relaxed 112 starts, which were made by docking it at random sites. It then tried 64 changes to the lowest. Another learned potential relaxed 144 more starts. DFT relaxed 5 of the proposed structures.", "known_errors": ["Against 9 binding energies of H, O and small molecules on Ru, Rh and Ir, derived from measurements, the mean absolute error was 0.33 eV (29% of the mean size) in rev-vdW-DF2, 0.49 (43%) in r²SCAN+rVV10, 0.33 (29%) in optB88-vdW and 0.29 (25%) in RPBE. In rev-vdW-DF2, all of them were too strong. RPBE's error is mostly that of NH₃ and two alkanes, which it binds too weakly or not at all. In rev-vdW-DF2, 7 differences between them of over 0.2 eV (0.61 on average) were 25% off, and 100% had the right sign. So rev-vdW-DF2 missed our pass mark (0.2 eV and 25%, with differences under 50% off and 85% right in sign). Trends between faces are barely tested. No measured case had a halogen, a precursor or a large ligand, or was on Mo or a compound.", "A random 75 early fragments were searched again, about three times as hard and from another seed. In rev-vdW-DF2 that found a state over 0.1 eV lower (3% of a mean formation energy) in 6 of them, by at most 0.8 eV. The larger ones among them had had about 50 to 65 starts on PET-MAD, where later ones have 112."], "formation_energy_eV": {"reaction": "4 CH4(g) → CH3CH2CHC* + 5 H2(g)", "rev-vdW-DF2": 3.09, "r²SCAN+rVV10": 3.51, "optB88-vdW": 3.03, "RPBE": 4.39, "range": "1.36 eV, 39% of their mean size (0.48 eV without RPBE)", "signs": "agree"}, "in_rev-vdW-DF2": {"bonded": "C to 2 Hf and 1 Si; C to 1 Hf", "bonds_to_the_slab_Å": {"C1–Si(s)": [1.89], "C1–Hf(s)": [2.22, 2.38], "C2–Hf(s)": [2.74]}, "own_bonds_Å": {"C1–C2": 1.38, "C2–C4": 1.51, "C4–C7": 1.52}, "bader_charge_e": -1.4, "bader_charges_e": {"C1": -1.32, "C2": -0.11, "C4": 0.05, "C7": 0.04}, "work_function_eV": {"clean": 4.4, "with_it": 4.06}, "d_band_centre_of_the_bonded_atoms_when_clean_eV": 1.42, "largest_move_of_a_slab_atom_Å": 0.16, "wavenumbers_cm-1": "61 91 120 185 212 238 331 398 427 575 729 764 857 1001 1032 1089 1219 1235 1295 1337 1382 1404 1422 1430 2827 2878 2941 2963 2970 3018", "poses_and_their_eV_above_it_on_the_structures_mesh": [["C to 2 Hf and 1 Si; C to 1 Hf", 0.0], ["C to 2 Hf and 1 Si; C to 1 Hf", 0.04], ["C to 2 Hf and 1 Si; C to 1 Hf", 0.05]], "structure_Å": "C1 0.00 0.00 0.90; C2 -0.24 0.97 1.85; H3 0.57 1.61 2.23; C4 -1.51 0.98 2.67; H5 -1.25 0.51 3.64; H6 -2.25 0.31 2.20; C7 -2.13 2.34 2.96; H8 -1.39 3.07 3.33; H9 -2.55 2.78 2.03; H10 -2.95 2.26 3.69; Hf(s) -0.29 1.63 -0.81; Hf(s) -0.92 -1.57 -0.37; Si(s) 1.60 -0.52 0.04"}, "run_times": ["a search for a fragment's poses with the learned potential PET-MAD (58 atoms): 325 s on 16 vCPUs (Intel Xeon).", "relaxations with a learned potential, and not DFT (58 atoms): 29 s on one shared H100.", "rev-vdW-DF2 relaxation of a slab, 6 runs (48 to 58 atoms): 69 to 428 s each on 16 vCPUs (AMD EPYC, Intel Xeon).", "rev-vdW-DF2 single point on a slab, with a search for lower electronic states, 3 runs (48 to 58 atoms): 46 to 207 s each on 16 vCPUs (AMD EPYC).", "r²SCAN+rVV10 single point on a slab, with a search for lower electronic states, 2 runs (48 to 58 atoms): 94 to 208 s each on 16 vCPUs (AMD EPYC, Intel Xeon).", "optB88-vdW single point on a slab, with a search for lower electronic states, 2 runs (48 to 58 atoms): 51 to 55 s each on 16 vCPUs (AMD EPYC, Intel Xeon).", "RPBE single point on a slab, with a search for lower electronic states, 2 runs (48 to 58 atoms): 33 to 39 s each on 16 vCPUs (AMD EPYC).", "rev-vdW-DF2 force constants of an adsorbate by finite differences in the DFT code, 2 runs (58 atoms): 365 to 1,073 s each on 16 vCPUs (AMD EPYC, Intel Xeon)."]}